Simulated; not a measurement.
{"formula": "Be3Mn4Ge3O12Se", "space_group": "P-43n", "property": "band gap", "method": {"name": "HSE06, without phonons or spin–orbit coupling", "program": "dft", "known_error": "In our tests on eight chalcogenides of divalent manganese, HSE06 missed the measured gap by 0.3 eV on average, and was about 1 eV too narrow in the one oxide."}, "notes": ["Excitations within a partly filled d shell can absorb light far below this gap.", "The remaining notes are on the crystal's structure and ground state.", "r²SCAN+U can choose the wrong magnetic order, or give one to a crystal that really has none."], "structure": {"cell": {"a": 8.516}, "sites": [["Be", "6c", 0.25, 0.5, 0], ["Mn", "8e", 0.1738, 0.1738, 0.1738], ["Ge", "6d", 0.25, 0, 0.5], ["O", "24i", 0.0882, 0.3533, 0.6361], ["Se", "2a", 0, 0, 0]], "relaxed_in": "r²SCAN+U (U = 1.7 eV on Mn)", "starting_structure": "a calculated one from the Materials Project"}, "values": {"band_gap_eV": 3.89, "gap_type": "indirect", "valence_top_at": "R", "conduction_bottom_at": "Γ", "least_direct_gap_eV": 3.93, "least_direct_gap_at": "Γ", "sizes_of_the_largest_moments_within_atomic_spheres_μB": {"Mn": 4.11}}, "ground_state": {"method": "r²SCAN+U", "program": "dft", "energy_above_hull_meV_per_atom": 0, "band_gap_eV": 3.06, "magnetic_order": "antiferromagnetic"}, "run_times": {"this_property": ["HSE06 single point with band energies (46 atoms, 3×3×3 k-mesh, bands at 5 k-points, spin-polarised): 99 s on 32 vCPUs (AMD EPYC)."]}}